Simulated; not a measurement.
{"formula": "La3Co2Zn9", "space_group": "Immm", "property": "magnetic ground state among collinear orders", "method": {"name": "r²SCAN", "program": "dft", "known_error": "On metals of V to Ni other than oxides and halides in our tests, it told rightly whether a magnet has a net moment or is an antiferromagnet in 82 of 96, made strong magnets' net moments 14% too large on average, and gave moments to 13 of 22 that have no magnetic order. Its competing phases and elements may have used any of our builds. Put on one zero, their energies agreed within 0.13 meV per atom in nine of ten, but about one magnetic run in fifty ended in another state."}, "notes": ["The moments are spins alone, and a site's is that within a sphere whose radius is about 0.4 of its atom's shortest bond.", "A label such as La2 counts that element's sites, in the structure's order.", "r²SCAN puts the magnetic metals Cr, Fe and Co too low in energy beside many of their compounds, so one that has been made can seem unstable, most of all where that element is among its competing phases.", "Plain r²SCAN's moments in the antiferromagnetic metals that we tested were about right where the measured ones are large, but 1 to 2 μB too high where those are about 2 μB or less. Plain r²SCAN also gives moments, small or large, to many metals that have no magnetic order."], "caution": "Some of these results are doubtful; see the notes after them.", "structure": {"cell": {"a": 4.422, "b": 9.025, "c": 13.144}, "sites": [["La", "2a", 0, 0, 0], ["La", "4i", 0, 0, 0.3047], ["Co", "4h", 0, 0.1983, 0.5], ["Zn", "2d", 0.5, 0, 0.5], ["Zn", "8l", 0, 0.2841, 0.1247], ["Zn", "8l", 0, 0.3548, 0.3414]], "relaxed_in": "r²SCAN", "starting_structure": "a calculated one from the Alexandria database"}, "values": {"magnetic_order": "antiferromagnetic", "kind_of_order_is_decided_in_this_method": true, "net_moment_μB_per_formula_unit": 0.0, "site_moments_μB": {"La2": [0.05, -0.05], "Co": [1.73, -1.73]}, "list_of_orders": [{"order": "the ground state's order (spins opposed in none of the Co–Co pairs at 3.60 Å, none at 4.43 Å, all at 5.38 Å, all at 6.97 Å and half at 7.01 Å)", "energy_meV_per_magnetic_atom": -7.0}, {"order": "spins opposed in all of the Co–Co pairs at 3.60 Å, none at 4.43 Å, all at 5.38 Å, all at 6.97 Å and none at 7.01 Å", "energy_meV_per_magnetic_atom": -5.4}, {"order": "spins opposed in none of the Co–Co pairs at 3.60 Å, all at 4.43 Å, all at 5.38 Å, none at 6.97 Å and half at 7.01 Å", "energy_meV_per_magnetic_atom": -2.6}, {"order": "parallel spins", "energy_meV_per_magnetic_atom": 0}]}, "ground_state": {"method": "r²SCAN", "program": "dft", "energy_above_hull_meV_per_atom": 92}, "notes_on_the_results": {"notes": ["By their coarse meshes of k-points, the list's energies can be several meV off.", "Spins are parallel out to 4.42 Å, and opposed in all of the Co–Co pairs at 5.45 Å and in none at 5.69 Å. The spins form (011) layers 3.0 to 4.5 Å apart, two up and two down.", "This is the lowest state found from 12 collinear starts. The list's distances and energies, per Co, are from rougher runs with fewer k-points, on the structure relaxed from parallel spins. With the two compared states relaxed and with the full k-points, this state lies 10.1 meV per Co below parallel spins. The list leaves out further states, from +11.1 up."]}}